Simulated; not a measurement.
{"formula": "Cu2Al2Te3S", "space_group": "C2", "property": "Seebeck coefficient against doping and temperature", "of": {"carriers": "holes"}, "method": {"name": "Boltzmann equation at a constant relaxation time, on r²SCAN's bands with spin–orbit coupling and without rVV10", "program": "The DFT code and BoltzTraP2 26.3.1"}, "notes": ["BoltzTraP2 interpolated the bands from 323 k-points that symmetry leaves distinct, and misses further points near the edges by about 1 meV.", "Each mass is that of one parabolic band with as many holes and the same conductivity or Seebeck coefficient.", "The values without an axis are for grains of all orientations side by side. In so low a symmetry the axes are the conductivity's principal ones, which are found anew at each doping and temperature.", "While one sign of carrier conducts, the coefficient depends on how the relaxation time changes with energy, and not on its length. The second set of values has scattering in proportion to the density of states, which in doped crystals missed measurements by more, nearly always falling short, and sometimes had the wrong sign.", "Doping only moves the Fermi level in the static crystal's bands, which is crude at 10²¹ per cm³. Phonon drag and polarons are left out, and whether the crystal can be so doped or so heated isn't calculated.", "The remaining notes are on the crystal's structure and ground state.", "r²SCAN+rVV10 puts Cu's and Ag's filled d levels too high, so such a compound's gap is typically 0.6 to 1.1 eV too narrow, and can close."], "caution": "Some of these results are doubtful; see the notes after them.", "structure": {"cell": {"a": 12.879, "b": 5.823, "c": 5.836, "beta": 116.21}, "sites": [["Cu", "4c", 0.1137, 0, 0.8369], ["Al", "4c", 0.1178, 0.4522, 0.387], ["Te", "2a", 0, 0.7277, 0], ["Te", "4c", 0.2496, 0.7212, 0.7611], ["S", "2b", 0, 0.229, 0.5]], "relaxed_in": "r²SCAN+rVV10", "starting_structure": "a calculated one from the Open Quantum Materials Database"}, "values": {"net_doping_per_cm3": [1e+18, 1e+19, 1e+20, 1e+21], "seebeck_coefficient_microvolt_per_K": {"300 K": [420, 232, 100, 61], "600 K": [561, 367, 202, 112], "900 K": [665, 468, 285, 148]}, "seebeck_coefficient_with_scattering_by_density_of_states_microvolt_per_K": {"300 K": [342, 156, 28, -5], "600 K": [452, 257, 88, 6], "900 K": [530, 335, 150, 28]}, "seebeck_coefficient_by_axis_microvolt_per_K": {"best conducting": {"300 K": [414, 224, 86, 50], "600 K": [538, 343, 176, 94], "900 K": [634, 438, 256, 131]}, "second": {"300 K": [427, 241, 112, 64], "600 K": [576, 382, 214, 115], "900 K": [676, 480, 295, 151]}, "third": {"300 K": [437, 254, 139, 76], "600 K": [624, 430, 261, 134], "900 K": [724, 527, 337, 171]}}, "conductivity_over_relaxation_time_1e18_per_ohm_m_s": {"300 K": [0.056, 0.54, 4.1, 26], "600 K": [0.041, 0.4, 3.5, 25], "900 K": [0.031, 0.31, 2.9, 22]}, "conductivity_over_relaxation_time_by_axis_1e18_per_ohm_m_s": {"best conducting": {"300 K": [0.11, 1.0, 7.1, 33], "600 K": [0.07, 0.68, 5.6, 30], "900 K": [0.047, 0.46, 4.2, 27]}, "second": {"300 K": [0.042, 0.41, 3.4, 25], "600 K": [0.034, 0.34, 3.1, 24], "900 K": [0.027, 0.27, 2.6, 21]}, "third": {"300 K": [0.018, 0.18, 1.7, 22], "600 K": [0.018, 0.18, 1.9, 21], "900 K": [0.019, 0.19, 1.9, 19]}}, "undoped_seebeck_coefficient_microvolt_per_K": {"900 K": -373}, "undoped_seebeck_coefficient_with_scattering_by_density_of_states_microvolt_per_K": {"900 K": -696}, "undoped_seebeck_coefficient_by_axis_microvolt_per_K": {"best conducting": {"900 K": -253}, "second": {"900 K": -447}, "third": {"900 K": -442}}, "undoped_conductivity_over_relaxation_time_1e18_per_ohm_m_s": {"900 K": 0.00077}, "undoped_conductivity_over_relaxation_time_by_axis_1e18_per_ohm_m_s": {"best conducting": {"900 K": 0.00087}, "second": {"900 K": 0.00079}, "third": {"900 K": 0.00066}}, "undoped_carriers_of_each_sign_per_cm3": {"900 K": 7100000000000000.0}, "fermi_level_below_the_valence_band_top_eV": {"300 K": [-0.06, 0.01, 0.11, 0.29], "600 K": [-0.2, -0.07, 0.07, 0.27], "900 K": [-0.37, -0.19, 0.0, 0.23]}, "conductivity_mass_in_electron_masses": {"300 K": [0.5, 0.53, 0.69, 1.1], "600 K": [0.69, 0.7, 0.8, 1.1], "900 K": [0.91, 0.92, 0.97, 1.3]}, "seebeck_mass_in_electron_masses": {"300 K": [0.56, 0.58, 0.78, 2.1], "600 K": [0.85, 0.87, 1.1, 2.1], "900 K": [1.3, 1.3, 1.4, 2.0]}, "highest_power_factor_over_relaxation_time_1e10_W_per_m_K2_s": {"300 K": 9.9, "600 K": 31, "900 K": 49}, "doping_at_that_power_factor_per_cm3": {"300 K": 1e+21, "600 K": 1e+21, "900 K": 1e+21}, "seebeck_coefficient_at_that_power_factor_microvolt_per_K": {"300 K": 61, "600 K": 112, "900 K": 148}, "with_a_coefficient_of_at_least_100_microvolt_per_K": {"highest_power_factor_over_relaxation_time_1e10_W_per_m_K2_s": {"300 K": 4.1}, "doping_at_that_power_factor_per_cm3": {"300 K": 1e+20}, "seebeck_coefficient_at_that_power_factor_microvolt_per_K": {"300 K": 100}}, "gap_of_these_bands_eV": 1.39}, "ground_state": {"method": "r²SCAN+rVV10", "program": "dft", "energy_above_hull_meV_per_atom": 33, "magnetic_order": "none"}, "notes_on_the_results": {"notes": ["The bands have a gap of 1.39 eV, against a gap of 1.46 eV without spin–orbit coupling.", "Within 0.3 eV of their top, the valence bands have maxima at Γ (one valley) and at Γ (one valley, 0.15 eV lower).", "The undoped values hang on the gap, and the coefficient above all on the assumption that electrons and holes have the same relaxation time. At 900 K they hold only for a perfect crystal, since a real one's defects can outnumber so few carriers. At 300 and 600 K the gap is too wide for the sums to give them.", "The highest power factor is sought among the dopings of 10¹⁷ to 10²¹ per cm³ that give the coefficient the carriers' own sign, and leave the Fermi level within 0.5 eV of the gap. At 300, 600 and 900 K it is still rising at one of those limits. At 300 K its coefficient is under 100 μV/K in size, so the carriers' own conduction of heat would leave a poor thermoelectric."], "on_the_method": {"known_error": "In our only tests with gaps over 1 eV in r²SCAN, on three oxides and TiCoSb, whose gaps reach 2.2 eV, it fell short of all 14 measured coefficients, typically by a third."}}, "run_times": {"this_property": ["r²SCAN single point, 2 runs (8 atoms): 8 s (48 k-points) and 55 s (200 k-points) on 4 vCPUs.", "r²SCAN single point with band energies, 2 runs (8 atoms, 48 k-points): 7 s (bands at 20 k-points) and 31 s (bands at 106 k-points) on 4 vCPUs.", "r²SCAN+SOC single point with band energies, 4 runs (8 atoms, 48 k-points): from 12 s (bands at 5 k-points) to 52 s (bands at 182 k-points) on 16 vCPUs (AMD EPYC), summing to 2.0 min.", "BoltzTraP2, band interpolation and Boltzmann transport (8 atoms, 18 bands, 323 irreducible k-points): 27 s on 4 vCPUs (AMD EPYC).", "BoltzTraP2, band interpolation and search for valleys (8 atoms, 18 bands, 323 irreducible k-points): 18 s on 4 vCPUs (AMD EPYC).", "Together these used 41 vCPU-minutes."]}}